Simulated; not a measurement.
{"formula": "Bi3MgZn2O8", "space_group": "P-1", "property": "magnetic ground state among collinear orders", "method": {"name": "r²SCAN", "program": "dft", "known_error": "On oxides and halides that come out as metals without a U in our tests, it told rightly whether a magnet has a net moment or is an antiferromagnet in 25 of 44, and gave moments to 32 of 38 that have no magnetic order. Its competing phases and elements may have used one too. Put on one zero, their energies agreed within 0.13 meV per atom in nine of ten, but about one magnetic run in fifty ended in another state."}, "notes": ["The moments are spins alone, and a site's is that within a sphere whose radius is about 0.4 of its atom's shortest bond.", "A label such as Bi1 counts that element's sites, in the structure's order.", "The values with spin–orbit coupling rest on a further run, with no atom moved and the spins started along c. All the others leave it out.", "The polarisation is averaged over about 0.1 eV.", "Without a U, r²SCAN can turn an insulating oxide or halide with moments into a metal.", "r²SCAN can give a metal moments that are too large, or that the real one lacks, and can choose the wrong order."], "caution": "Some of these results are doubtful; see the notes after them.", "values": {"magnetic_order": "ferromagnetic", "kind_of_order_is_decided_in_this_method": false, "net_moment_μB_per_formula_unit": 0.57, "magnetisation_T": 0.032, "site_moments_μB": {"Bi1": 0.06, "O2": 0.04, "O3": 0.09, "O4": 0.07}, "spin_polarisation_at_fermi_level_percent": 21, "with_spin_orbit": {"net_spin_moment_μB_per_formula_unit": 0.65}, "without_it_on_the_same_k_points": {"net_spin_moment_μB_per_formula_unit": 0.66}, "list_of_orders": [{"order": "parallel spins", "energy_meV_per_magnetic_atom": 0}, {"order": "no moments", "energy_meV_per_magnetic_atom": 0.8}]}, "structure": {"cell": {"a": 5.295, "b": 6.393, "c": 6.637, "alpha": 100.73, "beta": 112.01, "gamma": 91.09}, "sites": [["Bi", "1a", 0, 0, 0], ["Bi", "2i", 0.2912, 0.6856, 0.5717], ["Mg", "1c", 0, 0.5, 0], ["Zn", "2i", 0.3809, 0.2423, 0.8349], ["O", "2i", 0.1342, 0.4554, 0.71], ["O", "2i", 0.1677, 0.9511, 0.7309], ["O", "2i", 0.2666, 0.7705, 0.1733], ["O", "2i", 0.3004, 0.2943, 0.1138]], "relaxed_in": "r²SCAN", "starting_structure": "a calculated one from the Materials Project"}, "ground_state": {"method": "r²SCAN", "program": "dft", "energy_above_hull_meV_per_atom": 78}, "notes_on_the_results": {"notes": ["By their coarse meshes of k-points, the list's energies can be several meV off.", "The magnetic order is undecided, since no order with opposed spins was tried. The values are for parallel spins.", "This is the lowest state found from two collinear starts. The list's distances and energies, per magnetic atom, are from rougher runs with fewer k-points, on the structure relaxed from parallel spins. With the full k-points, and relaxed only where that promised a gain, the best other state lies 0.9 meV per magnetic atom higher. The atoms that count as magnetic here are 1/3 of the Bi and half of the O.", "The ground state's Fermi level lies about 0.7 eV above a gap of about 0.3 eV, with 1 electron between them for every 14 atoms, and about 0.7 eV below a gap of about 1.3 eV, with 1 hole between them for every 14 atoms.", "By the formula's charges, its Bi has a partly filled s shell, so in the real crystal those ions may split into two valences, and have no moments. In our tests the lowest forms of BaBiO₃, SrBiO₃ and BiO₂ had two Bi sites and no moments."]}}